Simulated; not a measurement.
{"formula": "SrS2", "space_group": "I4/mcm", "property": "quasiparticle band gap", "method": {"name": "G₀W₀ from r²SCAN, without phonons or spin–orbit coupling, but for the values that name the coupling", "program": "our DFT code", "known_error": "In our tests on 44 semiconductors without heavy atoms, none an oxide, G₀W₀ from r²SCAN missed the measured band gap by 0.15 eV on average, and was more often too wide."}, "notes": ["For the gap with spin–orbit coupling, each band edge is moved as the coupling moves it in r²SCAN.", "Excitons absorb light below this gap: by some tens of meV in a covalent semiconductor, by up to several tenths of an eV in an oxide, and by 1 to 4 eV where molecular ions or separate groups, such as NO₂⁻ or VO₄³⁻, hold them.", "Our DFT code gives the quasiparticle levels, and our own scripts extrapolate them in plane waves and k-points and interpolate them onto a denser mesh of k-points.", "Coordinates of k are in the reciprocal axes of the conventional cell.", "The remaining notes are on the crystal's structure and ground state.", "The measured crystal that matches it was made under high pressure, and may be only metastable at normal pressure."], "caution": "The crystal's structure or ground state is in some doubt; see the notes after the results.", "structure": {"cell": {"a": 6.128, "c": 7.683}, "sites": [["Sr", "4a", 0, 0, 0.25], ["S", "8h", 0.1218, 0.6218, 0]], "relaxed_in": "r²SCAN", "starting_structure": "a measured one from the Crystallography Open Database"}, "values": {"band_gap_eV": 3.13, "gap_type": "indirect", "valence_top_at": "zone-boundary point k = (0, 0, 1)", "conduction_bottom_at": "near k = (0.25, 0.25, 0)", "least_direct_gap_eV": 3.72, "least_direct_gap_at": "Γ", "numerical_error_eV": 0.06, "quasiparticle_weight_at_valence_top": 0.78, "quasiparticle_weight_at_conduction_bottom": 0.8, "gap_between_the_same_states_in_r²SCAN_eV": 1.68, "gap_between_the_same_states_with_bare_exchange_eV": 8.6, "band_gap_with_spin_orbit_eV": 3.13, "least_direct_gap_with_spin_orbit_eV": 3.72}, "measured": ["Measured on SrS2 (C2/c): band gap 2.47 eV (nanostructure, diffuse reflectance)."], "ground_state": {"method": "r²SCAN", "program": "our DFT code", "energy_above_hull_meV_per_atom": 22, "band_gap_eV": 1.67, "magnetic_order": "none"}, "notes_on_the_results": {"notes": ["On 64 k-points, with the screening and the empty bands cut off at 100 eV, G₀W₀'s gap is an unconverged 3.00 eV. Extrapolating the mesh, from 16 and 64 points, changes that by 0.00 eV. Extrapolating the basis, by runs with harder PAW files and cutoffs of up to 400 eV on a coarser mesh, and by a remainder that is fitted to higher cutoffs in small cells, changes it by +0.12 eV. The numerical error is about ±0.06 eV, mostly from the basis.", "Spin–orbit coupling changes r²SCAN's gap by under 0.02 eV.", "The remaining notes are on the crystal's structure and ground state.", "Only estimates put some other structures of this formula higher, so one may still be lower. They rest partly on a stored DFT result in ABINIT's r²SCAN, shifted by a fit to the scale of our DFT code's r²SCAN, and partly on a structure that a learned potential relaxed, and DFT didn't."]}, "run_times": {"this_property": ["Our DFT code, G₀W₀@r²SCAN quasiparticle energies with their ground state, 5 runs (6 atoms): from 7 s (4 k-points, 350 bands, 100 eV screening cutoff) to 22 s (4 k-points, 1,395 bands, 260 eV screening cutoff) on 4 vCPUs (AMD EPYC), summing to 64 s.", "Our DFT code, G₀W₀@r²SCAN quasiparticle energies with their ground state (6 atoms, 4 k-points, 2,642 bands, 400 eV screening cutoff): 26 s on 16 vCPUs (AMD EPYC).", "Our DFT code, r²SCAN single point with band energies, 2 runs (6 atoms, 75 k-points): 5 s (bands at 2 k-points) and 6 s (bands at 8 k-points) on 4 vCPUs (AMD EPYC).", "Our DFT code, r²SCAN+SOC single point with band energies (6 atoms, 75 k-points, with a search for the band edges over many further k-points): 6 s on 16 vCPUs (AMD EPYC).", "Together these used 14 vCPU-minutes."]}}